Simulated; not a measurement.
{"material": "amorphous Al₀.₅B₀.₅O₀.₆N₀.₆ on Si", "family": "amorphous insulators on silicon, germanium and other cubic channels", "design": {"channel": "Si", "host": "B", "guest": "Al", "share": 0.5, "nitrogen": 0.5}, "what": "band alignment of amorphous Al₀.₅B₀.₅O₀.₆N₀.₆ and Si(001), as the mean of 10 stacks", "method": "A stack is periodic, with two abrupt interfaces on Si(001), and has no native oxide, interlayer, hydrogen or fixed charge. The insulator has just enough extra anions to take the electrons of the faces' cut bonds. The insulator was melted and quenched between the faces by the learned potential PET-MAD, with every mass set to 25 u, under restraints that keep the channel whole, its back bonds free of anions, the anions apart and the film unpolarised. Then r²SCAN relaxed it for up to about eight steps at one k-point, with the channel's inner planes held, and lined up the two sides by the potentials at their atoms. The insulator's edges are medians over 6 cells of the glass alone, which PET-MAD quenched and r²SCAN relaxed. They are from PBE0 with 1/ε∞ of exact exchange, in one snapshot of PET-MAD's zero-point and 300 K vibrations. The channel's edges are HSE06's at r²SCAN's lattice, with the valence edge raised as spin–orbit coupling raises r²SCAN's. The code is our DFT code, but for the channel's lattice and spin–orbit shift and the glass's ε∞, which are VASP's. The optical permittivity is from r²SCAN in VASP.", "check_against_measurements": {"summary": "This method failed its check, against internal photoemission from one group on 12 channels and photoemission from seven groups on silicon. Between channels, a change in the insulator's conduction edge over the channel's valence edge was 0.68 eV off (root mean square), where 0.5 was allowed and predicting no change gives 0.70. A change of insulator was 0.69 eV off for electrons, against 0.64, and 0.87 for holes, against 0.92. Without silica, both were about twice as far off as predicting no change. Against internal photoemission, the conduction edges of insulators other than silica lay 0.5 eV too low on silicon, on average, and 0.5 eV too high on germanium. Barriers for holes were 0.7 eV too high on average, and Al₂O₃'s and HfO₂'s on silicon 0.9 to 2.3 eV too high. Nine of the alloy channels weren't compared, SiGe among them. The channel's gap, which the barrier for electrons subtracts, is unchecked, as are the density, the permittivity and the bonds.", "properties": {}}, "caveats": ["The potential feels no long-range field, and it sets where the ions near the interface end up, and so the interface's dipole. Melting eight pairs again in r²SCAN moved their mean barriers by up to 0.7 eV, and the standard errors leave that out.", "A stack has a gap if r²SCAN gives it over 0.3 eV at its one k-point. The others are averaged in, and the mean is unsound if they are the majority.", "By our own rule, a cell is partly crystallised if its cations' strongest Bragg peak is over half a perfect crystal's. Glassy ones have 0.15 to 0.4 of it, and some lie between.", "The hybrid's gaps of these glasses can miss those of real films by about 2 eV either way. Silica's is 9.9 eV against a measured 8.9 (Afanas'ev and Stesmans, 2000)."], "against_photoemission": "This very pair wasn't compared. In the check's Al₂O₃ on Si, the insulator's conduction edge over the channel's valence edge is 1.37 eV below the median of 4 series of measurements (whose values span 0.6 eV), and the barrier for holes is 1.87 eV above the median of 6 series of measurements (whose values span 1.0 eV). In the check's AlN on Si, the insulator's conduction edge over the channel's valence edge is 1.70 eV below one group's measured value, and the barrier for holes is 0.53 eV below what follows from that group's gap of the insulator. In the check's Al₂Hf₂O₇ on Si, the insulator's conduction edge over the channel's valence edge is 0.76 eV below one group's measured value, and the barrier for holes is 1.77 eV above one group's measured value. In the check's AlLaO₃ on Si, the insulator's conduction edge over the channel's valence edge is within 0.1 eV of one group's measured value, and the barrier for holes is 0.36 eV above what follows from that group's gap of the insulator. Nitrogen moves the valence edge, and this design may miss by another amount.", "percent_of_stacks_with_a_gap": 80.0, "channel_gap_ev": 1.117, "values": {"electron_barrier_ev": 1.905, "hole_barrier_ev": 2.786, "insulator_gap_ev": 5.808, "density_g_cm3": 2.333, "optical_permittivity": 2.924}, "standard_errors_of_sampling": {"electron_barrier_ev": 0.285, "hole_barrier_ev": 0.303, "insulator_gap_ev": 0.188, "density_g_cm3": 0.017, "optical_permittivity": 0.038}, "standard_deviation_between_stacks_ev": 0.851, "with_the_glass_edges_from": {"r2scan": {"electron_barrier_ev": 1.2, "hole_barrier_ev": 1.362}, "hse06": {"electron_barrier_ev": 1.447, "hole_barrier_ev": 2.025}, "dielectric_dependent_pbe0_at_rest": {"electron_barrier_ev": 2.073, "hole_barrier_ev": 2.95}}, "partly_crystallised_but_counted_with_the_rest": {"stacks": "0 of 10", "cells_of_the_glass": "0 of 6"}, "definitions": "The barrier for holes is the channel's valence edge less the insulator's, and that for electrons is the insulator's conduction edge less the channel's. By our own rule, the glass's valence edge passes over one filled level for every 20 anions, which in oxides usually puts it 0.2 to 0.7 eV under the highest, and with nitrogen can put it further. Its conduction edge passes over up to as many empty levels that are spread over fewer than ten atoms.", "run_times": ["r²SCAN and HSE06 on the channel's crystal in our DFT code (8 atoms): 26 s on 16 vCPUs (Intel Xeon).", "melt, quench and vibrations of the glass with PET-MAD, 6 runs (141 atoms): 1,379 to 2,141 s each on 4 vCPUs (Intel Xeon).", "r²SCAN relaxation of the glass in our DFT code, 6 runs (141 atoms): 123 to 477 s each on 16 vCPUs (AMD EPYC, Intel Xeon).", "levels of the glass in our DFT code, once with HSE06 and twice with dielectric-dependent PBE0, 6 runs (141 atoms): 166 to 374 s each on 16 vCPUs (AMD EPYC, Intel Xeon).", "melt and quench of the insulator on the channel with PET-MAD, 10 runs (259 atoms): 639 to 1,161 s each on 16 vCPUs (AMD EPYC, Intel Xeon).", "r²SCAN relaxation of the stack in our DFT code, 10 runs (259 atoms): 107 to 294 s each on 16 vCPUs (AMD EPYC, Intel Xeon)."]}